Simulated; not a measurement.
{"formula": "Mn2Ti3Sn(PO4)6", "space_group": "R3", "property": "refractive index and optical absorption", "method": {"name": "r²SCAN+U by independent particles, moved to HSE06's gap, without excitons, local fields, phonons or spin–orbit coupling", "program": "dft", "known_error": "We have no test on magnets, and in our tests on 54 other crystals with direct gaps over 1.2 eV, it missed the refractive index measured below the gap by 3% on average."}, "notes": ["HSE06 can hold up moments and open a false gap in a compound that is really a metal, as many with one d electron or a mixed valence are.", "The onsets share the error of HSE06's gap. In our tests on 44 magnetic insulators of 3d metals, HSE06 missed the measured gap, mostly an edge of absorption, by 0.7 eV on average, and was usually too wide.", "Coordinates of k are in the reciprocal axes of the conventional cell.", "The remaining notes are on the crystal's structure and ground state.", "In our tests on oxides, the gap in r²SCAN with a U missed measured ones by 0.5 eV on average, and was about as often too wide as too narrow.", "r²SCAN+U can choose the wrong magnetic order, or give one to a crystal that really has none."], "caution": "Some of these results are doubtful; see the notes after them.", "structure": {"cell": {"a": 8.671, "c": 21}, "sites": [["Mn", "3a", 0, 0, 0.0014], ["Mn", "3a", 0, 0, 0.4975], ["Ti", "3a", 0, 0, 0.139], ["Ti", "3a", 0, 0, 0.3495], ["Ti", "3a", 0, 0, 0.6389], ["Sn", "3a", 0, 0, 0.8517], ["P", "9b", -0.0023, 0.7064, 0.2446], ["P", "9b", 0.0403, 0.3675, 0.4111], ["O", "9b", 0.0009, 0.8123, 0.3039], ["O", "9b", 0.0149, 0.1776, 0.4154], ["O", "9b", 0.0238, 0.8381, 0.9199], ["O", "9b", 0.1381, 0.4578, 0.4731], ["O", "9b", 0.1414, 0.4651, 0.3523], ["O", "9b", 0.1411, 0.6789, 0.8511], ["O", "9b", 0.1615, 0.4787, 0.7408], ["O", "9b", 0.1618, 0.6837, 0.2401]], "relaxed_in": "r²SCAN+U (U = 1.7 eV on Mn and 1.4 eV on Ti)", "starting_structure": "a calculated one from the Materials Project"}, "values": {"refractive_index_at_long_wavelengths": 1.8, "electronic_permittivity": 3.24, "refractive_index_at_589_nm": 1.69, "refractive_index_at_589_nm_by_polarisation": {"across c": 1.75, "along c": 1.56}, "birefringence_at_long_wavelengths": 0.169, "birefringence_at_589_nm": 0.189, "abbe_number": null, "onset_of_direct_absorption_at_1_per_μm_eV": 1.62, "onset_above_band_gap_eV": 0.04, "onset_of_direct_absorption_at_10_per_μm_eV": 1.62, "direct_absorption_at_589_nm_per_μm": 0, "efficiency_of_an_ideal_solar_cell_0.5_μm_thick_by_direct_absorption_percent": 8.2}, "ground_state": {"method": "r²SCAN+U", "program": "dft", "energy_above_hull_meV_per_atom": 18, "magnetic_order": "ferrimagnetic", "kind_of_order_is_decided_in_this_method": false}, "notes_on_the_results": {"notes": ["Every transition is moved up by 0.84 eV, which makes the least direct gap 1.62 eV, as in HSE06. The band gap in HSE06 is 1.58 eV, and without a phonon or the flip of a spin nothing is absorbed between the two.", "The transition across r²SCAN+U's least direct gap, at the zone-boundary point k = (0, 0, 1.5), is weak: its Kane energy 2|p|²/m is 0.07 eV, as a mean over polarisations (0.00 across c and 0.22 along c). No transition at that point up to 3.0 eV higher has a mean Kane energy of 1 eV. But absorption is strong just above that gap, so the transition across the least direct gap doesn't describe the edge.", "Some polarisation reaches 1 per μm at 1.62 eV, and at 1.71 eV all of them do, a spread of 0.09 eV. By axis, it is first reached at 1.71 eV across c and 1.62 eV along c.", "Up to 9 eV, the mean ε₂, smoothed by 0.1 eV, has 5 peaks, of which the lowest in energy and the most prominent are 0.49 at 4.1 eV, 1.1 at 5.0 eV, 1.6 at 6.9 eV and 2.0 at 8.1 eV.", "The mean index rises by 0.2012 from 656 to 486 nm, for an Abbe number of 3.5, which doesn't count, since the crystal absorbs at or near those wavelengths.", "Sunlight (AM1.5G) offers 26.3 mA/cm² above the band gap of 1.58 eV, of which a film 500 nm thick on a mirror, with no reflection at its front, absorbs 7.1. With only the radiative loss of a perfect absorber with that gap, a film's efficiency would be 8.2%. That is as uncertain as the absorption near the edge.", "The shift exceeds the gap that it corrects, so the strength of the absorption near the edge is uncertain. Where that absorption is strong, the index is uncertain too, even at long wavelengths. In a magnet one shift for all transitions is crude, and those within an ion's own shell, which colour many such crystals, are missing.", "The remaining notes are on the crystal's structure and ground state.", "The magnetic order is undecided, since the lowest states are too close to rank with confidence."]}, "run_times": {"this_property": ["HSE06 single point with band energies (36 atoms, 16 k-points, bands at 3 k-points, spin-polarised): 2.0 min on 16 vCPUs (AMD EPYC).", "r²SCAN+U single point with independent-particle optics (36 atoms, 128 k-points, 253 bands, k·p interpolation between the k-points, spin-polarised): 2.5 min on 16 vCPUs (AMD EPYC).", "r²SCAN+U single point with independent-particle optics (36 atoms, 128 k-points, 1 k-point for the optics, 71 empty bands, spin-polarised): 1.8 min on 16 vCPUs (AMD EPYC).", "Together these used 1.7 vCPU-hours."]}}